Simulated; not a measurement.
{"material": "amorphous La₀.₆Al₀.₄O₀.₉₁N₀.₃₉ on 4H-SiC", "family": "amorphous insulators on GaN and silicon carbide", "design": {"channel": "4H-SiC", "host": "La", "guest": "Al", "share": 0.4, "nitrogen": 0.3}, "what": "one cell of amorphous La₀.₆Al₀.₄O₀.₉₁N₀.₃₉", "formula": "Al18La27N17O42", "method": "Quenched from the melt with the learned potential PET-MAD, which also gave the vibrations, and relaxed with its cell in r²SCAN (our DFT code). The gap with vibrations is from one snapshot, so its difference from the gap at rest is noisy. A gap is at Γ. It passes over one filled level for every 20 anions, and up to as many empty ones that are spread over fewer than ten atoms. The optical permittivity is from r²SCAN in VASP.", "check_against_measurements": {"summary": "Barriers for holes were compared with 18 photoemission values from three groups, mostly of simple oxides on GaN. A change of insulator within one group's values was 0.63 eV off, against 1.03 eV for predicting no change, but among the metal oxides alone it was hardly better than predicting no change. Barriers for electrons failed the same check (1.6 eV off, no better than no change), and oxynitrides, the interface's own dipole and the other properties are unchecked.", "properties": {"barrier for holes": {"bar": "missed, with an error in a change of 0.63 eV, where 0.5 was allowed and predicting no change gives 1.03", "least_change_taken_as_resolved": "0.65 eV"}}, "failed": {"barrier for electrons": "an error in a change of 1.63 eV, against a bar of 0.50 and 1.60 for predicting no change"}}, "known_limit": "Against 12 measured cases on GaN and SiC, ten of this method's conduction edges were within about 0.8 eV, as often high as low. MgO's was about 3 eV too low, and that of an oxide of Al and Ti 1.5 eV too high. So a change in the barrier for electrons between insulators was no better than predicting none.", "caveats": ["By our own rule, a cell is partly crystallised if its cations' strongest Bragg peak is over half a perfect crystal's. Glassy ones have 0.15 to 0.4 of it, and some lie between.", "The hybrid's gaps of these glasses can miss those of real films by about 2 eV either way. Silica's is 9.9 eV against a measured 8.9 (Afanas'ev and Stesmans, 2000), and MgO's barriers on GaN are 2.3 eV for holes and 0.1 for electrons, against a measured 1.2 and 2.8 (Supardan and colleagues, 2019)."], "quench_ps": 13.8, "partly_crystallised": false, "density_g_cm3": 5.038, "optical_permittivity_zz": 4.232, "gap_ev": {"r2scan": 2.792, "hse06": 3.574, "dielectric_dependent_pbe0": 4.191, "dielectric_dependent_pbe0_with_vibrations": 3.617}, "cations": {"Al": {"anions_around": 4.0, "median_bond_angstrom": 1.8}, "La": {"anions_around": 5.889, "median_bond_angstrom": 2.515}}, "largest_force_left_ev_angstrom": 0.035, "structure_from_learned_potential": {"lattice_angstrom": [[11.895, 0.0, 0.0], [0.0, 11.895, 0.0], [0.0, 0.0, 11.895]], "sites_fractional": [["Al", 0.1217, 0.9492, 0.0904], ["Al", 0.1858, 0.192, 0.4965], ["O", 0.2767, 0.5341, 0.9291], ["La", 0.7914, 0.369, 0.6664], ["O", 0.2395, 0.2957, 0.9977], ["O", 0.6855, 0.4648, 0.0801], ["N", 0.5559, 0.9515, 0.3111], ["La", 0.1321, 0.6433, 0.1064], ["O", 0.8532, 0.5339, 0.7635], ["La", 0.8617, 0.1231, 0.4969], ["Al", 0.6411, 0.8266, 0.2759], ["O", 0.0041, 0.2738, 0.9802], ["La", 0.9992, 0.5457, 0.3829], ["La", 0.3621, 0.2791, 0.1846], ["Al", 0.6192, 0.2172, 0.872], ["Al", 0.9324, 0.0654, 0.2167], ["O", 0.8308, 0.9933, 0.6402], ["O", 0.0625, 0.1243, 0.276], ["O", 0.5614, 0.2638, 0.2057], ["N", 0.444, 0.4069, 0.0498], ["O", 0.9892, 0.9387, 0.1585], ["Al", 0.3351, 0.3966, 0.9422], ["La", 0.0764, 0.215, 0.753], ["N", 0.1375, 0.369, 0.2038], ["La", 0.1771, 0.7363, 0.5098], ["O", 0.6667, 0.2556, 0.0062], ["N", 0.864, 0.1381, 0.103], ["La", 0.3333, 0.0794, 0.9824], ["La", 0.876, 0.8072, 0.6616], ["O", 0.1163, 0.8195, 0.0161], ["O", 0.3806, 0.7674, 0.4425], ["N", 0.245, 0.9959, 0.1704], ["O", 0.2341, 0.2456, 0.6234], ["O", 0.4981, 0.8966, 0.6604], ["La", 0.8957, 0.8505, 0.9708], ["O", 0.8382, 0.6714, 0.9901], ["La", 0.7391, 0.6099, 0.4805], ["La", 0.7627, 0.6271, 0.1687], ["O", 0.7883, 0.4784, 0.2984], ["O", 0.9254, 0.0542, 0.8679], ["N", 0.9633, 0.7044, 0.494], ["N", 0.3685, 0.3915, 0.3331], ["La", 0.2489, 0.4487, 0.6093], ["La", 0.412, 0.5987, 0.3362], ["O", 0.3124, 0.6723, 0.1692], ["O", 0.9152, 0.2944, 0.3085], ["O", 0.0928, 0.4036, 0.723], ["La", 0.5848, 0.935, 0.8283], ["La", 0.8422, 0.3334, 0.1017], ["O", 0.2808, 0.0437, 0.8101], ["O", 0.7205, 0.8741, 0.1341], ["O", 0.6972, 0.1065, 0.8114], ["La", 0.3879, 0.8651, 0.2202], ["Al", 0.5897, 0.8354, 0.0685], ["O", 0.0027, 0.7712, 0.8063], ["Al", 0.8332, 0.0884, 0.7573], ["La", 0.536, 0.3186, 0.4469], ["O", 0.9744, 0.6627, 0.2228], ["N", 0.7295, 0.2789, 0.4796], ["N", 0.2604, 0.0747, 0.4329], ["Al", 0.1762, 0.0202, 0.3075], ["N", 0.2345, 0.6352, 0.6926], ["N", 0.8938, 0.2148, 0.693], ["Al", 0.3289, 0.6201, 0.8132], ["O", 0.5463, 0.568, 0.4731], ["O", 0.8418, 0.0255, 0.3247], ["O", 0.0553, 0.4899, 0.0067], ["O", 0.4983, 0.1526, 0.5361], ["O", 0.8796, 0.4509, 0.5025], ["Al", 0.0587, 0.2708, 0.2928], ["La", 0.4012, 0.1796, 0.7], ["Al", 0.8157, 0.3674, 0.3936], ["La", 0.4911, 0.7009, 0.6178], ["O", 0.3378, 0.7482, 0.8899], ["N", 0.502, 0.963, 0.0529], ["O", 0.6097, 0.3386, 0.7828], ["La", 0.9286, 0.8311, 0.3317], ["N", 0.2003, 0.5492, 0.4155], ["N", 0.1115, 0.902, 0.3892], ["O", 0.4896, 0.1448, 0.8745], ["O", 0.1647, 0.9007, 0.6276], ["O", 0.3687, 0.3532, 0.8066], ["Al", 0.9714, 0.1265, 0.9898], ["Al", 0.4894, 0.4242, 0.7493], ["Al", 0.1123, 0.3579, 0.0467], ["La", 0.1911, 0.853, 0.8136], ["N", 0.5494, 0.7304, 0.1815], ["O", 0.6893, 0.7008, 0.6502], ["O", 0.0665, 0.1131, 0.5478], ["O", 0.7628, 0.844, 0.829], ["N", 0.4813, 0.5738, 0.7855], ["O", 0.4494, 0.3825, 0.6109], ["Al", 0.5835, 0.3565, 0.0834], ["Al", 0.2183, 0.4176, 0.3379], ["N", 0.7437, 0.7417, 0.346], ["O", 0.1371, 0.3088, 0.4177], ["Al", 0.1439, 0.9872, 0.5129], ["La", 0.0339, 0.5601, 0.8167], ["La", 0.4485, 0.6237, 0.0263], ["La", 0.4524, 0.9779, 0.4805], ["La", 0.705, 0.6359, 0.8428], ["La", 0.6491, 0.0727, 0.1715], ["O", 0.1057, 0.0598, 0.9931], ["O", 0.5851, 0.7568, 0.9444]]}, "structure_after_r2scan": {"lattice_angstrom": [[11.816, 0.11, 0.056], [0.11, 11.925, 0.022], [0.056, 0.022, 12.04]], "sites_fractional": [["Al", 0.1199, 0.9427, 0.0915], ["Al", 0.1867, 0.1924, 0.4976], ["O", 0.2733, 0.5384, 0.9275], ["La", 0.7826, 0.3718, 0.6613], ["O", 0.2462, 0.2964, 0.9987], ["O", 0.6854, 0.4725, 0.0774], ["N", 0.5567, 0.9534, 0.3159], ["La", 0.1312, 0.6412, 0.107], ["O", 0.8451, 0.515, 0.7807], ["La", 0.8604, 0.1265, 0.4918], ["Al", 0.6399, 0.8265, 0.2779], ["O", 0.0136, 0.2679, 0.9767], ["La", 0.9995, 0.5472, 0.3867], ["La", 0.369, 0.2812, 0.1807], ["Al", 0.6203, 0.215, 0.8684], ["Al", 0.9314, 0.0671, 0.2131], ["O", 0.8347, 0.995, 0.6358], ["O", 0.0578, 0.1235, 0.278], ["O", 0.571, 0.263, 0.1915], ["N", 0.4453, 0.4131, 0.0474], ["O", 0.987, 0.9375, 0.1598], ["Al", 0.3351, 0.401, 0.9421], ["La", 0.0671, 0.2213, 0.7488], ["N", 0.1463, 0.3613, 0.2048], ["La", 0.1782, 0.739, 0.5108], ["O", 0.6743, 0.2682, 0.9916], ["N", 0.8672, 0.1386, 0.0968], ["La", 0.3333, 0.0751, 0.9886], ["La", 0.8763, 0.8065, 0.6604], ["O", 0.114, 0.8149, 0.0157], ["O", 0.377, 0.7682, 0.4417], ["N", 0.2398, 0.9898, 0.1736], ["O", 0.2324, 0.2467, 0.6233], ["O", 0.4994, 0.8895, 0.6601], ["La", 0.896, 0.8491, 0.9669], ["O", 0.8539, 0.668, 0.9852], ["La", 0.7372, 0.6117, 0.4756], ["La", 0.7676, 0.6294, 0.1654], ["O", 0.7831, 0.486, 0.2996], ["O", 0.9307, 0.0601, 0.8593], ["N", 0.9636, 0.7043, 0.4946], ["N", 0.3735, 0.3885, 0.3302], ["La", 0.2436, 0.4521, 0.613], ["La", 0.41, 0.5973, 0.3365], ["O", 0.3105, 0.6738, 0.1707], ["O", 0.916, 0.3007, 0.3029], ["O", 0.0889, 0.4108, 0.7314], ["La", 0.5783, 0.9334, 0.829], ["La", 0.8451, 0.3327, 0.0911], ["O", 0.2925, 0.035, 0.8134], ["O", 0.7226, 0.8725, 0.1333], ["O", 0.6958, 0.0999, 0.8108], ["La", 0.3869, 0.8669, 0.2248], ["Al", 0.5897, 0.8379, 0.0727], ["O", 0.0036, 0.7649, 0.8028], ["Al", 0.8321, 0.0879, 0.7528], ["La", 0.5295, 0.3153, 0.454], ["O", 0.9761, 0.6649, 0.2259], ["N", 0.7258, 0.28, 0.4708], ["N", 0.2578, 0.0722, 0.4323], ["Al", 0.1718, 0.0191, 0.3097], ["N", 0.2661, 0.6416, 0.6808], ["N", 0.8847, 0.218, 0.6884], ["Al", 0.3359, 0.6208, 0.8151], ["O", 0.5445, 0.5715, 0.4717], ["O", 0.8338, 0.0323, 0.3174], ["O", 0.0485, 0.4816, 0.0198], ["O", 0.4918, 0.1501, 0.5467], ["O", 0.8756, 0.4481, 0.499], ["Al", 0.0603, 0.27, 0.2928], ["La", 0.3975, 0.1805, 0.7109], ["Al", 0.8129, 0.3707, 0.3875], ["La", 0.483, 0.6945, 0.6185], ["O", 0.3409, 0.749, 0.8894], ["N", 0.498, 0.964, 0.0598], ["O", 0.6036, 0.3283, 0.7715], ["La", 0.9272, 0.8335, 0.3326], ["N", 0.2018, 0.5466, 0.4154], ["N", 0.1064, 0.9048, 0.3938], ["O", 0.4896, 0.1472, 0.8826], ["O", 0.1612, 0.9026, 0.6288], ["O", 0.3659, 0.3592, 0.8065], ["Al", 0.9756, 0.1228, 0.9846], ["Al", 0.4884, 0.4255, 0.7496], ["Al", 0.116, 0.3516, 0.0508], ["La", 0.1948, 0.8554, 0.8129], ["N", 0.5507, 0.7321, 0.1843], ["O", 0.6934, 0.6917, 0.6513], ["O", 0.0651, 0.1174, 0.5489], ["O", 0.7616, 0.8447, 0.8273], ["N", 0.491, 0.5723, 0.7961], ["O", 0.4456, 0.3957, 0.6114], ["Al", 0.5878, 0.3617, 0.0747], ["Al", 0.2212, 0.4135, 0.3385], ["N", 0.746, 0.7433, 0.344], ["O", 0.1372, 0.3077, 0.417], ["Al", 0.1409, 0.9893, 0.5147], ["La", 0.017, 0.558, 0.8376], ["La", 0.4498, 0.6268, 0.0294], ["La", 0.4529, 0.9755, 0.4853], ["La", 0.701, 0.6362, 0.8419], ["La", 0.6545, 0.0716, 0.1783], ["O", 0.1071, 0.0486, 0.9901], ["O", 0.5881, 0.7598, 0.951]]}, "run_times": ["r²SCAN and HSE06 on the channel's crystal in our DFT code (8 atoms): 8 s on 16 vCPUs (Intel Xeon).", "melt, quench and vibrations of the glass with PET-MAD, 6 runs (104 atoms): 1,958 to 2,063 s each on 4 vCPUs (AMD EPYC).", "r²SCAN relaxation of the glass in our DFT code, 6 runs (104 atoms): 198 to 858 s each on 16 vCPUs (AMD EPYC, Intel Xeon).", "levels of the glass in our DFT code, once with HSE06 and twice with dielectric-dependent PBE0, 6 runs (104 atoms): 335 to 653 s each on 16 vCPUs (AMD EPYC, Intel Xeon).", "melt and quench of the insulator on the channel with PET-MAD, 10 runs (282 atoms): 725 to 1,823 s each on 16 vCPUs (AMD EPYC, Intel Xeon).", "r²SCAN relaxation of the stack in our DFT code, 10 runs (378 atoms): 339 to 571 s each on 16 vCPUs (AMD EPYC, Intel Xeon)."]}